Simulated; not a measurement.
{"formula": "K2Ca3F8", "space_group": "C2/m", "property": "relaxed structure and formation energy", "method": {"name": "r²SCAN", "program": "dft", "known_error": "On oxides and halides in our tests, it missed measured formation enthalpies by 0.07 eV per atom and volumes by 1% on average. Its competing phases and elements may have used any of our builds. Put on one zero, their energies agreed within 0.13 meV per atom in nine of ten, but about one magnetic run in fifty ended in another state."}, "notes": ["A learned potential took the relaxation's first steps, and DFT finished it. No distortion of lower symmetry was looked for, except any that an order of spins or orbitals brings, so the crystal may be unstable against one.", "The hull is built from a list of measured and predicted phases of these elements, in the same method. Most of those were relaxed by a learned potential and then loosely by DFT, which in a few left the potential's cell as it was.", "A label such as Ca1 counts that element's sites, in the structure's order.", "The formation energy is relative to bcc K, fcc Ca and F₂ molecules.", "Our list of phases has no other structure of this formula, so none was compared.", "The gap of a halide in r²SCAN is typically 25 to 35% too narrow, by our tests."], "structure": {"cell": {"a": 12.419, "b": 7.064, "c": 5.939, "beta": 111.14}, "sites": [["K", "4i", 0.2816, 0, 0.8469], ["Ca", "2a", 0, 0, 0], ["Ca", "4h", 0, 0.259, 0.5], ["F", "4i", 0.0931, 0, 0.4103], ["F", "4i", 0.3984, 0, 0.5584], ["F", "8j", 0.1051, 0.2145, 0.8909]], "relaxed_in": "r²SCAN", "before_relaxation": {"source": "a calculated one from the Alexandria database", "space_group": "C2/m", "cell": {"a": 12.631, "b": 7.123, "c": 6.022, "beta": 111.04}, "sites": [["K", "4i", 0.2822, 0, 0.846], ["Ca", "2a", 0, 0, 0], ["Ca", "4h", 0, 0.2581, 0.5], ["F", "4i", 0.0932, 0, 0.4087], ["F", "4i", 0.3992, 0, 0.5602], ["F", "8j", 0.1041, 0.2157, 0.89]]}}, "values": {"formation_energy_eV_per_atom": -3.771, "energy_above_hull_meV_per_atom": 69, "cohesive_energy_eV_per_atom": 4.92, "band_gap_eV": 7.21, "gap_is_direct": false, "least_direct_gap_eV": 7.28, "density_g_per_cm3": 2.39, "volume_Å3_per_atom": 18.69, "magnetic_order": "none", "dimensions_of_bonding": 3, "is_polar": false, "nearest_neighbours_Å": {"Ca–F": 2.22, "K–F": 2.61}, "neighbours": {"K": "6 F at 2.61 to 2.80 Å [distorted KF₆ trigonal prism]", "Ca1": "6 F (4 at 2.24 and 2 at 2.29 Å) [CaF₆ octahedron, angles 79 to 101°]", "Ca2": "6 F (2 at 2.22, 2 at 2.24 and 2 at 2.33 Å) [CaF₆ octahedron, angles 76 to 102°]", "F1": "3 Ca (1 at 2.29 and 2 at 2.33 Å) and 1 K at 2.80 Å", "F2": "2 Ca at 2.22 Å (100° apart) and 1 K at 2.61 Å", "F3": "2 Ca at 2.24 Å (102° apart) and 2 K at 2.63 and 2.75 Å"}, "shortest_distances_of_other_pairs_Å": {"Ca–Ca": 3.4, "K–Ca": 3.82}, "lowest_mixture_of_other_formulas": [{"formula": "CaF2", "space_group": "Fm-3m", "share_of_atoms": 0.692, "formation_energy_eV_per_atom": -4.245, "structure_is_from": "the Materials Project"}, {"formula": "KF", "space_group": "Fm-3m", "share_of_atoms": 0.308, "formation_energy_eV_per_atom": -2.929, "structure_is_from": "the Materials Project"}], "energy_above_that_mixture_meV_per_atom": 69}, "notes_on_the_results": {"notes": ["Through its 6 F, each Ca shares edges with 4 Ca. That count leaves out K.", "The relaxed crystal is itself among the listed phases, one from Alexandria.", "No moments survive from a start with parallel spins.", "The band gap is indirect, from a point near k = (0.02, 0.47, 0.47) to Γ. The least direct gap lies at Γ. Here k is in the reciprocal axes of the conventional cell."]}, "run_times": {"relaxation_and_ground_state": ["The learned potential PET-MAD, first guess at the structure, which DFT may not use (13 atoms): 9 s on 4 vCPUs (Intel Xeon).", "r²SCAN single point (13 atoms, 48 k-points, spin-polarised): 19 s on 4 vCPUs (Intel Xeon).", "r²SCAN single point (13 atoms, 189 k-points): 10 s on 16 vCPUs (Intel Xeon).", "r²SCAN relaxation (13 atoms, 48 k-points, 4 steps): 5 s on 16 vCPUs (Intel Xeon).", "r²SCAN single point with band energies (13 atoms, 48 k-points, bands at 84 k-points): 9 s on 16 vCPUs (Intel Xeon).", "r²SCAN single point with band energies (13 atoms, 48 k-points, bands at 20 k-points): 13 s on 4 vCPUs (Intel Xeon).", "Together these used 9.1 vCPU-minutes."]}}